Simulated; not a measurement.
{"formula": "Ta3Ir4Zn", "space_group": "P4/mmm", "property": "optical response and colour of a metal", "method": {"name": "r²SCAN", "program": "dft", "known_error": "In our tests on 21 metals, its reflectance near 633 nm missed the measured one by 4 percentage points in the median, but by 19 to 28 in copper, TiN and AuAl₂, and in an earlier test by 38 in VN."}, "notes": ["The spectrum is that of independent particles, without local fields or spin–orbit coupling. The free electrons' damping isn't calculated, but taken as 0.1 eV. The transitions between bands are smeared by 0.1 eV, and their lifetimes, which would smooth peaks and dips, are left out.", "A reflectance is a flat surface's at normal incidence, and the colour is that of its mirror reflection in daylight. They and ε are means over polarisations. The film is free-standing and has that mean ε, and the sunlight is AM1.5G. The sphere is far smaller than the wavelength, and a value for a range is a mean over photon energy.", "The lowest plasmon is taken as the first energy at which ε₁ rises through zero with an ε₂ under 2, or under 5 if that zero is sharp."], "structure": {"cell": {"a": 2.901, "c": 14.571}, "sites": [["Ta", "1a", 0, 0, 0], ["Ta", "2g", 0, 0, 0.2619], ["Ir", "2h", 0.5, 0.5, 0.1298], ["Ir", "2h", 0.5, 0.5, 0.3849], ["Zn", "1b", 0, 0, 0.5]], "relaxed_in": "r²SCAN", "starting_structure": "a calculated one from the Alexandria database"}, "values": {"unscreened_plasma_energy_of_free_electrons_eV": 6.68, "least_unscreened_plasma_energy_over_polarisations_eV": 5.96, "polarisation_of_plasmon_and_onset": "across c", "lowest_plasmon_eV": null, "interband_onset_eV": null, "reflectance_percent": {"450 nm": 53, "550 nm": 52, "633 nm": 48, "650 nm": 47}, "permittivity_at_633_nm": {"ε1": 10, "ε2": 19}, "interband_ε2": {"0.5 eV": 32, "0.75 eV": 21, "1 eV": 13, "1.25 eV": 8.6, "1.5 eV": 9.9, "2 eV": 19, "3 eV": 24, "5 eV": 12}, "colour_CIELAB": {"L*": 77, "a*": -1, "b*": -2, "C*": 2}, "sunlight_absorbed_by_an_opaque_piece_percent": 40, "daylight_through_a_10_nm_film_percent": 20, "width_of_hyperbolic_range_eV": 0.0, "absorption_of_a_small_sphere_in_water_um2_per_um3": {"400 to 700 nm": 9.8, "700 to 1350 nm": 7.5}, "mean_interband_ε2_from_800_to_2500_nm": 15}, "ground_state": {"method": "r²SCAN", "program": "dft", "energy_above_hull_meV_per_atom": 66, "magnetic_order": "none"}, "notes_on_the_results": {"notes": ["The free electrons' plasma energy is 6.68 eV (7.0 across c and 6.0 along c). The plasmon is given for light polarised across c, where the crystal conducts best. That polarisation's ε₁ first rises through zero at 1.44 eV, but with an ε₂ of 8.8 that is too damped to count as a plasmon. That polarisation has no plasmon up to 24 eV.", "Up to 8 eV, the mean ε₂ of the transitions between bands has a local peak of 24 at 2.9 eV. For light polarised across c, the ε₂ of the transitions between bands is already over 1 at 0.3 eV, the lowest energy that is looked at, so no onset is given.", "At 633 nm, depending on the polarisation, it reflects 47% across c and 51% along c, a contrast of 4 points.", "Between 0.5 and 5 eV, a small sphere of it in water absorbs with its most prominent peak at 1.39 eV, where its cross-section for each volume is 15 μm² per μm³ and ε is −2.7 + 8.5i for the polarisation that absorbs most. By 5 eV that cross-section has risen further, to 43. The sphere's plasmon needs ε₁ near −3.5 and a small ε₂.", "From 3.35 eV to 5.86 eV, ε₁ is negative for one polarisation and positive for another, and that is the widest of several such stretches. But to count as hyperbolic it has to be larger in size than ε₂ in both, and no such range is 0.05 eV wide. Within that stretch it comes nearest at 3.74 eV, where ε is −3.7 + 17i across c and 2.9 + 13i along c."]}, "run_times": {"this_property": ["r²SCAN single point with independent-particle optics (8 atoms, 484 k-points, 242-point k-mesh for the optics, 136 bands, k·p interpolation between the k-points): 91 s on 4 vCPUs (AMD EPYC)."]}}